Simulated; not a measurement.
{"formula": "Ga3Cl7", "space_group": "Pna2_1", "property": "orbital make-up of the electronic states", "method": {"name": "r²SCAN+rVV10, with Löwdin's projections of the states", "program": "our DFT code", "known_error": "In our tests on 61 crystals, our DFT code and VASP agreed within 0.05 eV on a centre and 1 point on a share nine times in ten, but another choice of orbitals often changes a share by 10 to 60% of itself, and typically moves a centre by 0.1 eV, or by 0.3 for an early metal's d and 0.7 for a metal's p."}, "notes": ["Our DFT code projects the states on free atoms' orbitals, made orthogonal by Löwdin's method, and our own script averages over energy, so counts and shares are approximate.", "A shell's centre is the mean energy of the middle 80% of its filled states, over all its element's atoms, and its marks are the means around their 10% and 90% points. Its count includes its share of the bonds, so a formally empty shell has one too.", "Energies are from the valence-band top, and states are counted down to −17 eV. A shell may have gaps between its marks, so its centre is a mean and needn't be a level. Weight in a distant band can pull a mark far out, and the centre too.", "The shares of the highest filled and the lowest empty state are means over any states that are degenerate with them. Those within 0.3 eV can differ, since a flatter band nearby can outweigh that state.", "The rest of the states lies in shells that aren't named, such as most elements' outer s, or in no orbital, as between the atoms.", "The remaining notes are on the crystal's structure and ground state.", "The gap of a halide in r²SCAN+rVV10 is typically 25 to 35% too narrow, by our tests."], "caution": "The crystal's structure or ground state is in some doubt; see the notes after the results.", "values": {"filled_shells": {"Ga 4s": {"electrons_per_atom": 1.2, "centre_eV": -4.53, "lower_mark_eV": -13.2, "upper_mark_eV": -0.2}, "Ga 4p": {"electrons_per_atom": 1.2, "centre_eV": null, "lower_mark_eV": null, "upper_mark_eV": -1.9}, "Cl 3p": {"electrons_per_atom": 5.4, "centre_eV": -2.06, "lower_mark_eV": -4.4, "upper_mark_eV": -0.9}}, "shares_within_0.3_eV_of_the_valence_band_top_percent": {"Cl 3p": 56, "Ga 4s": 41, "Ga 4p": 2, "the rest": 1}, "shares_within_0.3_eV_of_the_conduction_band_bottom_percent": {"Ga 4s": 34, "Ga 4p": 31, "Cl 3p": 24, "the rest": 12}, "shares_of_the_highest_filled_state_percent": {"Cl 3p": 53, "Ga 4s": 44, "Ga 4p": 2, "the rest": 1}, "shares_of_the_lowest_empty_state_percent": {"Ga 4s": 49, "Cl 3p": 30, "Ga 4p": 9, "the rest": 12}}, "structure": {"cell": {"a": 11.651, "b": 8.671, "c": 10.446}, "sites": [["Ga", "4a", 0.0956, 0.1376, 0], ["Ga", "4a", 0.1151, 0.6217, 0.1088], ["Ga", "4a", 0.1757, 0.0741, 0.345], ["Cl", "4a", 0.0011, 0.8067, 0.1621], ["Cl", "4a", 0.0177, 0.1797, 0.28], ["Cl", "4a", 0.0324, 0.4555, -0.0175], ["Cl", "4a", 0.1542, 0.8713, 0.465], ["Cl", "4a", 0.2161, 0.5235, 0.2586], ["Cl", "4a", 0.2064, 0.545, 0.6886], ["Cl", "4a", 0.2427, 0.7522, -0.022]], "relaxed_in": "r²SCAN+rVV10", "starting_structure": "a measured one from the Crystallography Open Database"}, "ground_state": {"method": "r²SCAN+rVV10", "program": "our DFT code", "energy_above_hull_meV_per_atom": 14, "magnetic_order": "none"}, "notes_on_the_results": {"notes": ["Part of Ga 4p lies far down, among the s bands, which pull its lower mark down to −15.3 eV, and can pull its centre too, which comes out at −6.83 eV, so neither is given as a value.", "The remaining notes are on the crystal's structure and ground state.", "The crystal's relaxation moved far from the starting structure.", "Its volume ends 5% smaller than in the measured structure from which it began, which is beyond the usual error."]}, "run_times": {"this_property": ["Our DFT code, r²SCAN+rVV10 single point with density of states (40 atoms, 3×3×3 k-mesh, 210-point k-mesh for the density of states): 4.3 min on 16 vCPUs (AMD EPYC)."]}}